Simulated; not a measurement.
{"material": "amorphous Sc₀.₈Nb₀.₂O₁.₂₄N₀.₃₁ on 4H-SiC", "family": "amorphous insulators on GaN and silicon carbide", "design": {"channel": "4H-SiC", "host": "Sc", "guest": "Nb", "share": 0.2, "nitrogen": 0.2}, "what": "one cell of amorphous Sc₀.₈Nb₀.₂O₁.₂₄N₀.₃₁", "formula": "Nb8Sc32N12O50", "method": "Quenched from the melt with the learned potential PET-MAD, which also gave the vibrations, and relaxed with its cell in r²SCAN (our DFT code). The gap with vibrations is from one snapshot, so its difference from the gap at rest is noisy. A gap is at Γ. It passes over one filled level for every 20 anions, and up to as many empty ones that are spread over fewer than ten atoms. The optical permittivity is from r²SCAN in VASP.", "check_against_measurements": {"summary": "Barriers for holes were compared with 18 photoemission values from three groups, mostly of simple oxides on GaN. A change of insulator within one group's values was 0.63 eV off, against 1.03 eV for predicting no change, but among the metal oxides alone it was hardly better than predicting no change. Barriers for electrons failed the same check (1.6 eV off, no better than no change), and oxynitrides, the interface's own dipole and the other properties are unchecked.", "properties": {"barrier for holes": {"bar": "missed, with an error in a change of 0.63 eV, where 0.5 was allowed and predicting no change gives 1.03", "least_change_taken_as_resolved": "0.65 eV"}}, "failed": {"barrier for electrons": "an error in a change of 1.63 eV, against a bar of 0.50 and 1.60 for predicting no change"}}, "known_limit": "Against 12 measured cases on GaN and SiC, ten of this method's conduction edges were within about 0.8 eV, as often high as low. MgO's was about 3 eV too low, and that of an oxide of Al and Ti 1.5 eV too high. So a change in the barrier for electrons between insulators was no better than predicting none.", "caveats": ["By our own rule, a cell is partly crystallised if its cations' strongest Bragg peak is over half a perfect crystal's. Glassy ones have 0.15 to 0.4 of it, and some lie between.", "The hybrid's gaps of these glasses can miss those of real films by about 2 eV either way. Silica's is 9.9 eV against a measured 8.9 (Afanas'ev and Stesmans, 2000), and MgO's barriers on GaN are 2.3 eV for holes and 0.1 for electrons, against a measured 1.2 and 2.8 (Supardan and colleagues, 2019)."], "quench_ps": 14.4, "partly_crystallised": false, "gap_ev": {"r2scan": 3.196, "hse06": 4.111, "dielectric_dependent_pbe0": 4.518, "dielectric_dependent_pbe0_with_vibrations": 4.504}, "cations": {"Nb": {"anions_around": 5.5, "median_bond_angstrom": 2.003}, "Sc": {"anions_around": 5.938, "median_bond_angstrom": 2.135}}, "largest_force_left_ev_angstrom": 0.028, "structure_from_learned_potential": {"lattice_angstrom": [[11.027, 0.0, 0.0], [0.0, 11.027, 0.0], [0.0, 0.0, 11.027]], "sites_fractional": [["O", 0.1969, 0.2686, 0.104], ["O", 0.8387, 0.3166, 0.7731], ["Sc", 0.5013, 0.1612, 0.9734], ["O", 0.1316, 0.9236, 0.3722], ["Sc", 0.3586, 0.4814, 0.4379], ["Sc", 0.8743, 0.2082, 0.6164], ["N", 0.7705, 0.3688, 0.5422], ["Sc", 0.9712, 0.0021, 0.3764], ["O", 0.6237, 0.8139, 0.4823], ["N", 0.0793, 0.7394, 0.0065], ["Sc", 0.3863, 0.3669, 0.75], ["O", 0.1376, 0.7134, 0.6475], ["Sc", 0.7169, 0.4984, 0.4138], ["O", 0.1653, 0.5564, 0.8406], ["N", 0.8091, 0.6558, 0.3282], ["Nb", 0.4369, 0.661, 0.1617], ["Sc", 0.9834, 0.9059, 0.9559], ["Sc", 0.9343, 0.9245, 0.6747], ["N", 0.4283, 0.2459, 0.6055], ["Sc", 0.3503, 0.3861, 0.0866], ["O", 0.3037, 0.3943, 0.2842], ["Sc", 0.1613, 0.8912, 0.1799], ["Sc", 0.8146, 0.9821, 0.1649], ["Nb", 0.2271, 0.6733, 0.9649], ["O", 0.8941, 0.7827, 0.8285], ["O", 0.7215, 0.3907, 0.253], ["O", 0.0296, 0.2077, 0.8916], ["O", 0.229, 0.2726, 0.7786], ["N", 0.4552, 0.2249, 0.1609], ["N", 0.9054, 0.3239, 0.0494], ["Sc", 0.0285, 0.1767, 0.0886], ["N", 0.3974, 0.625, 0.3188], ["O", 0.6489, 0.0573, 0.2299], ["Nb", 0.7724, 0.4607, 0.6927], ["N", 0.2788, 0.5648, 0.0918], ["O", 0.2183, 0.1784, 0.4146], ["O", 0.8198, 0.584, 0.0464], ["O", 0.5921, 0.1282, 0.8168], ["O", 0.1178, 0.7176, 0.2573], ["N", 0.6788, 0.1187, 0.5815], ["Sc", 0.8216, 0.2022, 0.9208], ["Sc", 0.4551, 0.7745, 0.4285], ["Sc", 0.5588, 0.4887, 0.8998], ["Nb", 0.6221, 0.2367, 0.2007], ["O", 0.5228, 0.9866, 0.0277], ["O", 0.5231, 0.8005, 0.2255], ["O", 0.1232, 0.0151, 0.0321], ["Sc", 0.1718, 0.094, 0.8602], ["O", 0.9541, 0.8026, 0.5157], ["Sc", 0.4723, 0.9727, 0.197], ["Sc", 0.1719, 0.5414, 0.255], ["O", 0.9371, 0.5164, 0.7324], ["O", 0.0394, 0.284, 0.628], ["O", 0.4178, 0.5438, 0.8156], ["O", 0.5925, 0.2084, 0.3915], ["O", 0.3429, 0.7946, 0.0608], ["O", 0.9936, 0.5108, 0.2148], ["O", 0.5244, 0.5326, 0.0816], ["Sc", 0.0554, 0.3564, 0.791], ["Nb", 0.7933, 0.7625, 0.4545], ["O", 0.4641, 0.9718, 0.397], ["O", 0.8385, 0.0689, 0.7679], ["O", 0.296, 0.0156, 0.2297], ["Nb", 0.6783, 0.0182, 0.7158], ["O", 0.3568, 0.0526, 0.8703], ["O", 0.7964, 0.9269, 0.3659], ["Sc", 0.307, 0.6184, 0.6876], ["O", 0.9414, 0.1218, 0.2461], ["Nb", 0.583, 0.289, 0.5452], ["Sc", 0.2125, 0.2313, 0.5874], ["O", 0.8804, 0.0579, 0.0153], ["Sc", 0.0244, 0.6636, 0.7801], ["O", 0.7385, 0.6177, 0.5684], ["O", 0.2961, 0.4512, 0.6136], ["O", 0.7509, 0.8663, 0.6614], ["O", 0.8141, 0.8252, 0.0645], ["Sc", 0.6039, 0.7349, 0.6778], ["O", 0.9454, 0.0581, 0.5466], ["N", 0.6713, 0.2366, 0.0401], ["Sc", 0.7551, 0.7202, 0.9316], ["O", 0.1891, 0.5688, 0.4319], ["Sc", 0.1317, 0.7414, 0.4498], ["O", 0.9766, 0.8915, 0.1994], ["O", 0.5466, 0.4396, 0.4566], ["O", 0.516, 0.9224, 0.7086], ["O", 0.6005, 0.3871, 0.7215], ["O", 0.4395, 0.3365, 0.93], ["Sc", 0.2814, 0.0025, 0.4386], ["Sc", 0.2212, 0.8772, 0.6911], ["Sc", 0.4186, 0.0814, 0.7017], ["Sc", 0.6381, 0.02, 0.4169], ["O", 0.5905, 0.7722, 0.8738], ["Nb", 0.8532, 0.4458, 0.1425], ["O", 0.4577, 0.6686, 0.5911], ["O", 0.6951, 0.5811, 0.8065], ["N", 0.2573, 0.0504, 0.6253], ["O", 0.3074, 0.7713, 0.8208], ["Sc", 0.4471, 0.8776, 0.9068], ["Sc", 0.2823, 0.2063, 0.2508], ["O", 0.291, 0.8234, 0.5059], ["Sc", 0.9387, 0.7104, 0.1709], ["N", 0.0795, 0.9419, 0.7903]]}, "structure_after_r2scan": {"lattice_angstrom": [[11.028, -0.216, 0.272], [-0.216, 10.836, -0.035], [0.272, -0.035, 11.102]], "sites_fractional": [["O", 0.2038, 0.2633, 0.1033], ["O", 0.8303, 0.3255, 0.7729], ["Sc", 0.5147, 0.1667, 0.9729], ["O", 0.1294, 0.9198, 0.3681], ["Sc", 0.3481, 0.4853, 0.4273], ["Sc", 0.8927, 0.2278, 0.6163], ["N", 0.7802, 0.3783, 0.5439], ["Sc", 0.9819, 0.0172, 0.3668], ["O", 0.6204, 0.8224, 0.4815], ["N", 0.0641, 0.7263, 0.9998], ["Sc", 0.399, 0.36, 0.7627], ["O", 0.1417, 0.6964, 0.6427], ["Sc", 0.7269, 0.4997, 0.4069], ["O", 0.1501, 0.5485, 0.8367], ["N", 0.8116, 0.6677, 0.3294], ["Nb", 0.4264, 0.6721, 0.1584], ["Sc", 0.9865, 0.9021, 0.956], ["Sc", 0.9434, 0.9349, 0.6649], ["N", 0.4287, 0.2437, 0.6071], ["Sc", 0.359, 0.3918, 0.0924], ["O", 0.2999, 0.3942, 0.2786], ["Sc", 0.1677, 0.8888, 0.1748], ["Sc", 0.8192, 0.9737, 0.1691], ["Nb", 0.2141, 0.6617, 0.964], ["O", 0.8777, 0.7949, 0.8382], ["O", 0.7353, 0.3939, 0.2551], ["O", 0.0357, 0.1754, 0.8749], ["O", 0.2331, 0.2772, 0.7913], ["N", 0.4675, 0.2213, 0.1715], ["N", 0.9478, 0.3362, 0.0026], ["Sc", 0.0411, 0.1736, 0.0716], ["N", 0.3822, 0.6358, 0.3151], ["O", 0.6569, 0.0592, 0.2294], ["Nb", 0.7671, 0.4692, 0.6947], ["N", 0.2655, 0.5568, 0.0882], ["O", 0.2183, 0.1827, 0.4231], ["O", 0.7675, 0.5458, 1.0], ["O", 0.6538, 0.1124, 0.8659], ["O", 0.1097, 0.7076, 0.2554], ["N", 0.6379, 0.1091, 0.6044], ["Sc", 0.8292, 0.1919, 0.9115], ["Sc", 0.451, 0.7815, 0.4216], ["Sc", 0.5474, 0.5281, 0.9156], ["Nb", 0.633, 0.2422, 0.2128], ["O", 0.506, 0.9905, 0.0315], ["O", 0.513, 0.8146, 0.2282], ["O", 0.1368, 0.0091, 0.0202], ["Sc", 0.1893, 0.085, 0.843], ["O", 0.9582, 0.8016, 0.5175], ["Sc", 0.4758, 0.9926, 0.2057], ["Sc", 0.1458, 0.526, 0.2466], ["O", 0.9143, 0.5491, 0.7289], ["O", 0.0517, 0.3017, 0.6451], ["O", 0.4032, 0.5409, 0.8192], ["O", 0.6305, 0.2109, 0.3983], ["O", 0.3182, 0.7958, 0.0691], ["O", 0.9632, 0.5117, 0.1832], ["O", 0.5046, 0.5241, 0.1038], ["Sc", 0.0643, 0.3528, 0.8208], ["Nb", 0.797, 0.7713, 0.4575], ["O", 0.4634, 0.9853, 0.4085], ["O", 0.8531, 0.0784, 0.7469], ["O", 0.2972, 0.0184, 0.236], ["Nb", 0.6875, 0.0121, 0.7268], ["O", 0.3851, 0.0833, 0.8544], ["O", 0.8051, 0.939, 0.3696], ["Sc", 0.2948, 0.5983, 0.6901], ["O", 0.9549, 0.1311, 0.2336], ["Nb", 0.5847, 0.2964, 0.5504], ["Sc", 0.2218, 0.244, 0.5958], ["O", 0.8792, 0.0488, 0.0143], ["Sc", 0.0197, 0.6817, 0.787], ["O", 0.7278, 0.624, 0.558], ["O", 0.2988, 0.4366, 0.6071], ["O", 0.7604, 0.8691, 0.6518], ["O", 0.8086, 0.8054, 0.0821], ["Sc", 0.5978, 0.7273, 0.6553], ["O", 0.9569, 0.0741, 0.5357], ["N", 0.7069, 0.2659, 0.0567], ["Sc", 0.7412, 0.7195, 0.9419], ["O", 0.1712, 0.5516, 0.4225], ["Sc", 0.1276, 0.7318, 0.4458], ["O", 0.9834, 0.894, 0.1912], ["O", 0.5475, 0.4372, 0.4516], ["O", 0.5347, 0.8991, 0.7485], ["O", 0.5943, 0.388, 0.7157], ["O", 0.4589, 0.3437, 0.9365], ["Sc", 0.2756, 0.0052, 0.4399], ["Sc", 0.2275, 0.8597, 0.6846], ["Sc", 0.4343, 0.0692, 0.6796], ["Sc", 0.6428, 0.0226, 0.4236], ["O", 0.5483, 0.7236, 0.9659], ["Nb", 0.8344, 0.4213, 0.0926], ["O", 0.4417, 0.6715, 0.5845], ["O", 0.6684, 0.6112, 0.7866], ["N", 0.261, 0.0464, 0.6351], ["O", 0.3021, 0.768, 0.8264], ["Sc", 0.4423, 0.8651, 0.9218], ["Sc", 0.2791, 0.2069, 0.2524], ["O", 0.2846, 0.8249, 0.4961], ["Sc", 0.9388, 0.7046, 0.1759], ["N", 0.0823, 0.9163, 0.7832]]}, "run_times": ["r²SCAN and HSE06 on the channel's crystal in our DFT code (8 atoms): 8 s on 16 vCPUs (Intel Xeon).", "melt, quench and vibrations of the glass with PET-MAD, 6 runs (102 atoms): 1,617 to 5,100 s each on 4 vCPUs (AMD EPYC).", "r²SCAN relaxation of the glass in our DFT code, 6 runs (102 atoms): 180 to 276 s each on 16 vCPUs (AMD EPYC, Intel Xeon).", "levels of the glass in our DFT code, once with HSE06 and twice with dielectric-dependent PBE0, 6 runs (102 atoms): 249 to 385 s each on 16 vCPUs (AMD EPYC, Intel Xeon).", "melt and quench of the insulator on the channel with PET-MAD, 10 runs (281 atoms): 1,028 to 2,969 s each on 16 vCPUs (AMD EPYC).", "r²SCAN relaxation of the stack in our DFT code, 10 runs (377 atoms): 143 to 460 s each on 16 vCPUs (AMD EPYC, Intel Xeon)."]}